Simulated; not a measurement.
{"formula": "Cs2BaU2O7", "space_group": "I4/mmm", "property": "magnetic ordering temperature, exchange couplings and magnons", "method": {"name": "r²SCAN+U (U = 1 eV on uranium) fit to collinear orders' energies, with a classical Monte Carlo", "program": "The DFT code and UppASD 6.0.2", "known_error": "Our tests had too few crystals with such spins to give its error."}, "notes": ["The couplings are from the energies of collinear orders, with the relaxed crystal held. 13 runs were made, in cells of up to 24 atoms. The k-meshes have 24 to 49 points.", "The Curie–Weiss temperature is much rougher than an ordering temperature, and can have the wrong sign where couplings compete.", "With the same couplings, quantum spins S would have mean-field and Curie–Weiss temperatures (S + 1)/S times as large as these classical ones.", "With a U the couplings and magnons may still be too strong. Classical spins order too low, which can hide that in the temperature.", "The remaining notes are on the crystal's structure and ground state.", "The ground state's moments on uranium are the spins alone, without the orbital moments that spin–orbit coupling brings. The real moments on uranium, and their order, may be quite different, or they may vanish.", "In our tests on UO₂, CeO₂ and CeF₃, the gap in r²SCAN+U was about 1 to 3 eV too narrow (against the measured gaps in Chen and Kaltsoyannis, J. Phys. Chem. C 126, 11426, 2022; Lukens et al., Chemical Science, 2023; and Itoh et al., Journal of Luminescence, 2009).", "With spin–orbit coupling a gap in r²SCAN+U is usually too narrow, so it needn't be nearer the real one than the gap without.", "r²SCAN+U can choose the wrong magnetic order, or give one to a crystal that really has none."], "caution": "Some of these results are doubtful; see the notes after them.", "structure": {"cell": {"a": 4.405, "c": 23.786}, "sites": [["Cs", "4e", 0, 0, 0.1928], ["Ba", "2a", 0, 0, 0], ["U", "4e", 0, 0, 0.4082], ["O", "2b", 0, 0, 0.5], ["O", "4e", 0, 0, 0.3249], ["O", "8g", 0, 0.5, 0.0829]], "relaxed_in": "r²SCAN+U (U = 1 eV on uranium)", "starting_structure": "a calculated one from the Alexandria database"}, "values": {"neel_temperature_K": null}, "ground_state": {"method": "r²SCAN+U", "program": "dft", "energy_above_hull_meV_per_atom": 0, "magnetic_order": "antiferromagnetic"}, "notes_on_the_results": {"notes": ["Because of the f moments of U, none of the figures below is given as a value.", "They are fitted to E = −Σ J e·e over pairs of unit vectors, so a positive J favours parallel spins. There are 6 couplings, out to 8.1 Å, which take in those of longer bonds. The fit misses the energies by 0.00 meV per spin, where those energies span 8.8 meV per spin. The spins are U 1.0 μB, by the orders' net moments. Spin–orbit coupling is left out, and the functional describes the f moments of U badly, so what follows may be far from the truth.", "The chief couplings in meV, each with the first atom's number of such neighbours and how their spins lie: U–U −3.88 (1 at 4.37 Å, opposed), −1.21 (4 at 4.41 Å, opposed), −0.01 (4 at 6.20 Å, parallel), 0.00 (4 at 6.23 Å, parallel), −0.01 (4 at 7.61 Å, opposed), +0.01 (4 at 8.14 Å, half opposed).", "All of one atom's couplings add up to: U +8.73 meV. In such a sum each counts as positive where it favours this order. In the model, parallel spins lie 8.7 meV per spin above this order, with the structure held.", "In the model this order is stable against every small turn, so no spiral, canting or other order lies lower.", "In a classical Monte Carlo (UppASD) it orders at 14 K, against 34 K in mean field. In one direction its order has next to no stiffness, since its layers or chains are hardly coupled or since couplings cancel, and a lone layer or chain of such spins never quite orders. So the Monte Carlo's figure is only an estimate: the temperature at which the order spreads across the finite sample that was simulated, or across one of its layers. Whether and where the real crystal orders would depend on its anisotropy and on quantum fluctuations, which are left out. The Curie–Weiss temperature is −34 K for these classical spins.", "Magnons, by UppASD's linear spin-wave theory without anisotropy: their band is 17 meV wide, and long waves travel at 6.2 km/s in the fastest direction. The long waves' speed in the slowest direction couldn't be settled."]}, "run_times": {"this_property": ["r²SCAN+U single point, 9 runs (spin-polarised): from 44 s (12 atoms, 49 k-points) to 3.0 min (24 atoms, 24 k-points) on 4 vCPUs (Intel Xeon), summing to 14 min.", "r²SCAN+U single point, 4 runs (24 atoms, 25 k-points, spin-polarised): 24 s to 2.3 min each on 16 vCPUs (Intel Xeon), summing to 4.2 min.", "UppASD, classical Heisenberg Monte Carlo temperature scan with the model's ground state and spin waves (4 spins and 42 couplings per cell, supercells of some thousands of spins): 43 s on 16 vCPUs (AMD EPYC).", "Together these used 2.2 vCPU-hours."]}}